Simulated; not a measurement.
{"formula": "MgS", "space_group": "Fm-3m", "property": "the volume at which its energy is least, and the bulk modulus", "method": {"name": "AFQMC on the volume, starting from the crystal as relaxed in r²SCAN", "program": "Our DFT code; VASP 6.6.1", "by_quantity": ["bulk modulus: AFQMC, under hydrostatic pressure; in a supercell of 8 atoms, carried to the infinite crystal by the RPA", "volume: AFQMC; in a supercell of 8 atoms, carried to the infinite crystal by the RPA"], "in_general": "Auxiliary-field quantum Monte Carlo (AFQMC), without a constraint, in a supercell of up to 168 electrons, carried to the infinite crystal by Hartree–Fock and the random-phase approximation (RPA). It takes three volumes, without vibrations. For twelve simple crystals its volumes lay 0.9% above the measurements in Goldzak et al. (2022) on average, and r²SCAN's 1.2%. Its bulk moduli missed by 2% (at most 8%), and r²SCAN's by 3%. Our DFT code does the random walk, with harder atomic datasets than a ground state's, at their own cutoff. VASP gives Hartree–Fock and the RPA. Our own scripts choose the supercells, extrapolate in the basis and the k-mesh, and add the parts.", "caveats": ["Our DFT code calculated the energy by auxiliary-field quantum Monte Carlo (AFQMC) at 15.94, 17.62 and 19.47 Å³ per atom, in a supercell of 8 atoms at one k-point, with a basis made from PBEsol's orbitals. VASP carried it to the infinite crystal by the random-phase approximation (RPA) on Hartree–Fock orbitals.", "The errors are judged from the walk's noise, and from our tests on other crystals against measurements and in larger supercells."]}, "notes": ["Our DFT code calculated the energy by auxiliary-field quantum Monte Carlo (AFQMC) at 15.94, 17.62 and 19.47 Å³ per atom, in a supercell of 8 atoms at one k-point, with a basis made from PBEsol's orbitals. VASP carried it to the infinite crystal by the random-phase approximation (RPA) on Hartree–Fock orbitals.", "The errors are judged from the walk's noise, and from our tests on other crystals against measurements and in larger supercells. The curve's shape is r²SCAN's: the volume takes only its slope from AFQMC, and the bulk modulus its curvature too."], "values": {"volume_by_AFQMC_in_Å³_per_atom": 17.4, "correction_by_AFQMC_to_the_volume_in_%": -1.2, "bulk_modulus_by_AFQMC_in_GPa": 82}, "structure": {"cell": {"a": 5.204}, "sites": [["Mg", "4a", 0, 0, 0], ["S", "4b", 0.5, 0.5, 0.5]], "relaxed_in": "r²SCAN", "starting_structure": "a measured one from the Crystallography Open Database"}, "notes_on_the_results": {"notes": ["Volume by AFQMC: 17.40 ± 0.19 Å³ per atom, with the atoms at rest, which is 1.2% smaller than r²SCAN's 17.62. That makes a = 5.183 ± 0.019 Å.", "Bulk modulus by AFQMC: 82 ± 6 GPa, at that volume. On the same path r²SCAN gives 80 GPa, at its own volume.", "From the smallest volume to the largest, AFQMC's energy changes by 16 meV per atom, and r²SCAN's by −5. Of AFQMC's, Hartree–Fock gives −91, the RPA's correlation 118 and the walk −12.", "Found in the same way, and set against r²SCAN's, the volume with Hartree–Fock alone is over 5% larger, and with the RPA on Hartree–Fock orbitals it is about 2% smaller."], "on_the_method": {"uncertainty_of_the_calculation": {"bulk modulus": "6.0 GPa", "volume": "0.19 Å³ per atom"}}}, "run_times": {"this_calculation": ["Our DFT code, PBEsol ground state (2 atoms, 80 k-points): 1 s on 4 vCPUs (Intel Xeon).", "Our DFT code, r²SCAN relaxation in a fixed cell, 3 runs (2 atoms, 1,024 k-points, 1 step): 2 to 5 s each on 4 vCPUs, summing to 10 s.", "Our DFT code, free-projection AFQMC energy with its PBEsol orbitals, 3 runs (8 atoms, 1 k-point, 32 correlated electrons, 104 orbitals): from 2.2 min (statistical error of 0.6 meV per atom) to 3.7 min (statistical error of 0.9 meV per atom) on 16 vCPUs (Intel Xeon), summing to 8.6 min."]}}